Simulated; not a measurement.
{"material": "amorphous Sb₃₃Ge₁₄Te₅₃", "family": "selector and phase-change alloys", "design": {"base": "Te", "second": "Sb", "second_percent": 33, "third": "Ge", "third_percent": 14, "fourth": null, "fourth_percent": 0}, "nominal_atomic_percent": {"Ge": 14.0, "Sb": 33.0, "Te": 53.0}, "method": "One cell of this glass, which learned potentials quenched from the melt and DFT then relaxed. One cell's values scatter about the glass's. The melts were cooled under a load, which was chosen to bring six trial glasses near their measured densities. So fast a quench leaves more disorder than a real glass has, and the composition may really crystallise or unmix. The cells were relaxed in r²SCAN+rVV10 at one k-point, without spin, first by VASP and then more tightly by our DFT code, which moved this cell's atoms by up to 0.70 Å. The density, the neighbours, the spectrum and HSE06's levels are our DFT code's, of the cells as it left them. The moduli, the formation energy and any dielectric constant are VASP's, of the cells as VASP had left them. A cell counts as relaxed if no force is over 0.15 eV/Å. A learned potential proposes how the ions follow a strain or a field, and directions in which it slides are pinned. That can leave one cell's modulus a fifth too high. The moduli are Voigt's averages, an upper bound. Neighbours are counted within 0.4 Å of the sum of their covalent radii but not across four-membered rings, and their means are over the atoms. The mean bond length averages each kind of bond's median. The formation energy is from the elements' crystals and molecules, whose runs had their own cutoff and k-meshes, with no correction. The electrons' responses are plain r²SCAN's. The spectrum is our DFT code's, of independent electrons on a 2×2×2 mesh, with the empty bands raised by HSE06's shift. Tauc's line is fitted where α is 100,000 to 400,000 per cm. The index is at 1550 nm, from that spectrum alone. The index leaves out the defects' absorption, below the Tauc gap or under 0.25 eV in r²SCAN. A nearly gapless cell's index can be a fifth from the others'. In plain r²SCAN this cell's gap is 0.54 eV at Γ, but 0.33 eV on the spectrum's mesh, so a gap at Γ overstates its band gap.", "check_against_measurements": {"summary": "Against measurements on chalcogenide films and glasses, this method's mean error, and its root-mean-square error in a change, were: density 3% low and 4% (32 cases, and 1 with no value); Young's modulus 14% low and 20% (32 cases); index 7% high and 11% (18 cases); dielectric constant κ 4% high and 24% (8 cases, and 2 with no value); Tauc gap 22% low and 29% (27 cases). Over amorphous materials of all sorts, they were 1% high and 2% for 50 bond lengths, and 1% high and 13% for 53 coordination numbers. Between like materials the Tauc gap did no better than predicting no change. There were too few cases to judge dielectric constant κ. No formation energy or thermal conductivity was compared. The check didn't have our DFT code's relaxation, spectra and levels, so the errors with those are untested.", "properties": {"density": {"bar": "met", "least_change_taken_as_resolved": "10%"}, "Young's modulus": {"bar": "missed, with an error in a change of 20%, against a bar of 13% and 44% for predicting no change", "least_change_taken_as_resolved": "22%"}, "refractive index": {"bar": "missed, with an error in a change of 11%, against a bar of 3.5% and 22% for predicting no change", "least_change_taken_as_resolved": "13%"}, "mean bond length": {"bar": "missed, with an error in a change of 2.7% among films, against a bar of 2% and 22% for predicting no change", "least_change_taken_as_resolved": "4%"}, "mean coordination number": {"bar": "missed, with an error in a change of 13% (15% among films), against a bar of 10% and 69% for predicting no change", "least_change_taken_as_resolved": "17%"}}, "failed": {"Tauc gap, between like materials": "an error in a change of 29%, against a bar of 9% and 24% for predicting no change"}}, "atoms_in_the_cell": {"Ge": 14, "Sb": 32, "Te": 52}, "density_g_per_cm3": 5.842, "youngs_modulus_gpa": null, "mean_coordination": 2.857, "mean_bond_length_angstrom": 2.849, "formation_energy_ev_per_atom": 0.034, "refractive_index": 5.249, "tauc_gap_ev": 0.539, "bulk_modulus_gpa": null, "shear_modulus_gpa": null, "hse06_gap_between_levels_at_gamma_ev": 0.723, "failures": ["It gave no response to a field. As VASP had left it, its gap in r²SCAN is under 0.25 eV, which is too narrow for a finite field."], "structure_from_the_learned_potential": {"cubic_cell_side_angstrom": 14.757, "positions_angstrom": {"Ge": [[4.392, 3.42, 0.318], [13.456, 10.9, 10.284], [3.176, 0.345, 13.156], [13.06, 10.316, 2.36], [3.513, 12.561, 12.682], [2.69, 10.852, 10.714], [8.437, 14.127, 12.611], [14.613, 2.784, 5.464], [0.487, 10.807, 14.048], [6.444, 11.865, 10.664], [1.725, 5.838, 6.719], [9.637, 14.227, 6.858], [8.868, 11.104, 10.366], [9.546, 10.194, 8.041]], "Sb": [[11.685, 2.151, 14.497], [4.083, 11.513, 7.226], [9.58, 1.611, 3.521], [8.309, 13.901, 4.528], [3.667, 10.124, 1.985], [7.895, 9.889, 4.322], [11.72, 4.018, 3.562], [13.795, 0.401, 6.645], [7.582, 2.371, 7.47], [1.767, 14.403, 9.51], [8.431, 6.473, 3.051], [12.839, 5.138, 10.243], [13.84, 6.804, 0.252], [5.8, 6.024, 6.617], [4.582, 3.246, 4.723], [11.08, 10.874, 13.847], [2.781, 9.228, 5.866], [12.281, 11.31, 5.069], [0.47, 3.68, 13.011], [9.435, 6.588, 11.071], [10.201, 4.852, 1.263], [0.947, 4.121, 2.842], [13.429, 0.236, 13.013], [5.398, 8.696, 12.614], [10.944, 14.746, 1.55], [3.911, 13.021, 4.678], [9.985, 5.987, 7.043], [0.076, 9.56, 6.942], [10.645, 1.375, 9.916], [3.362, 1.829, 7.097], [8.242, 2.696, 1.225], [5.962, 2.123, 11.537]], "Te": [[10.234, 8.005, 4.808], [5.712, 7.949, 4.516], [7.794, 7.351, 8.273], [13.057, 9.372, 12.463], [5.474, 0.97, 14.391], [13.466, 2.162, 2.297], [8.057, 8.668, 1.121], [2.836, 5.83, 4.33], [1.394, 12.535, 7.446], [8.741, 13.413, 0.405], [9.453, 3.926, 9.378], [2.556, 9.014, 12.727], [1.762, 5.369, 0.296], [0.999, 0.814, 14.687], [5.893, 0.684, 5.621], [10.628, 12.847, 11.447], [3.399, 7.2, 8.17], [1.109, 3.553, 7.851], [3.182, 2.047, 2.453], [5.406, 7.911, 0.73], [5.404, 3.518, 8.832], [11.372, 8.659, 1.083], [2.972, 2.491, 11.571], [11.503, 7.615, 9.354], [11.487, 5.349, 12.713], [8.12, 14.603, 9.021], [6.0, 11.784, 13.286], [4.63, 13.869, 9.859], [6.175, 4.394, 2.153], [2.585, 12.357, 0.524], [7.452, 11.346, 6.756], [13.234, 12.354, 0.574], [0.491, 12.637, 11.539], [6.676, 4.625, 12.717], [9.441, 1.874, 12.598], [0.544, 8.977, 1.465], [8.842, 9.253, 12.287], [11.297, 12.376, 7.693], [0.576, 5.948, 11.304], [1.559, 0.72, 5.055], [5.314, 9.655, 9.736], [1.692, 11.304, 3.936], [11.078, 1.652, 6.777], [4.449, 6.036, 11.875], [5.823, 11.79, 2.912], [13.567, 6.27, 3.076], [14.069, 6.779, 6.665], [0.613, 9.079, 9.621], [8.144, 4.43, 5.327], [13.265, 13.816, 4.217], [13.69, 1.947, 10.772], [10.114, 11.824, 3.337]]}}, "structure_relaxed_by_dft": {"cubic_cell_side_angstrom": 14.861, "positions_angstrom": {"Ge": [[4.588, 3.821, 0.28], [13.755, 10.986, 10.374], [3.135, 0.594, 13.258], [13.209, 10.387, 2.313], [3.468, 12.916, 12.808], [2.833, 10.816, 10.644], [8.447, 13.933, 12.676], [14.798, 2.776, 5.391], [0.545, 10.891, 14.17], [6.462, 12.016, 11.007], [1.759, 5.819, 6.849], [9.848, 14.252, 6.848], [8.909, 11.28, 10.345], [9.561, 10.135, 7.958]], "Sb": [[11.777, 2.177, 14.737], [4.039, 11.629, 7.202], [9.704, 1.525, 3.468], [8.495, 13.91, 4.5], [3.673, 10.388, 1.818], [8.054, 9.703, 4.362], [11.78, 4.054, 3.637], [14.096, 0.423, 6.578], [7.703, 2.418, 7.494], [1.724, 14.431, 9.655], [8.411, 6.568, 2.922], [12.856, 5.125, 10.379], [13.699, 6.948, 0.262], [5.973, 5.97, 6.659], [4.668, 3.184, 4.889], [11.178, 10.976, 13.864], [2.82, 9.309, 5.871], [12.518, 11.464, 5.099], [0.635, 3.803, 13.061], [9.429, 6.841, 11.274], [10.235, 4.869, 1.349], [1.031, 4.183, 2.771], [13.563, 0.371, 13.215], [5.292, 8.599, 12.687], [10.934, 14.743, 1.451], [3.982, 13.13, 4.616], [10.125, 6.172, 7.247], [0.117, 9.596, 6.969], [10.572, 1.363, 9.948], [3.381, 1.695, 7.03], [8.264, 2.766, 1.343], [6.566, 2.274, 11.937]], "Te": [[10.548, 8.492, 5.521], [5.751, 7.938, 4.585], [7.812, 7.4, 8.362], [13.159, 9.444, 12.511], [5.485, 1.214, 14.485], [13.45, 2.205, 2.233], [7.75, 8.14, 0.636], [2.82, 5.752, 4.432], [1.378, 12.606, 7.553], [8.672, 13.388, 0.414], [9.253, 3.878, 9.594], [2.509, 9.076, 12.749], [1.79, 5.517, 0.251], [1.005, 1.045, 14.861], [5.933, 0.542, 5.574], [10.772, 12.929, 11.554], [3.492, 7.193, 8.218], [1.114, 3.469, 7.814], [3.429, 2.243, 2.462], [5.046, 7.538, 0.628], [5.365, 3.403, 8.724], [11.411, 8.725, 1.122], [2.857, 2.689, 11.653], [11.499, 7.721, 9.522], [11.418, 5.385, 12.811], [8.187, 14.522, 8.89], [5.826, 11.797, 13.58], [4.586, 13.912, 10.157], [6.296, 4.574, 2.382], [2.43, 12.617, 0.569], [7.521, 11.338, 6.629], [13.336, 12.411, 0.489], [0.625, 12.796, 11.726], [6.752, 4.839, 13.116], [9.264, 1.659, 12.74], [0.546, 8.974, 1.388], [8.818, 9.464, 12.369], [11.399, 12.281, 7.702], [0.475, 6.057, 11.326], [1.566, 0.626, 4.862], [5.403, 9.786, 9.9], [1.755, 11.261, 3.895], [11.207, 1.623, 7.043], [4.999, 6.072, 11.318], [5.918, 11.838, 2.932], [13.634, 6.28, 3.091], [14.233, 6.832, 6.774], [0.756, 9.147, 9.655], [8.333, 4.543, 5.423], [12.962, 14.148, 4.285], [13.566, 2.071, 10.918], [10.248, 11.768, 3.417]]}}, "structure_as_vasp_had_left_it": {"cubic_cell_side_angstrom": 14.858, "positions_angstrom": {"Ge": [[4.457, 3.514, 0.295], [13.752, 11.017, 10.373], [3.179, 0.497, 13.345], [13.29, 10.454, 2.282], [3.545, 12.853, 12.758], [2.875, 10.829, 10.62], [8.52, 14.038, 12.652], [14.762, 2.781, 5.41], [0.596, 10.848, 14.126], [6.516, 12.009, 10.892], [1.744, 5.823, 6.792], [9.832, 14.304, 6.848], [8.955, 11.272, 10.382], [9.558, 10.263, 8.03]], "Sb": [[11.716, 2.151, 14.624], [3.927, 11.613, 7.195], [9.645, 1.597, 3.4], [8.463, 13.97, 4.492], [3.701, 10.293, 1.952], [7.902, 9.884, 4.335], [11.784, 3.992, 3.686], [13.913, 0.472, 6.619], [7.692, 2.416, 7.617], [1.726, 14.454, 9.645], [8.417, 6.476, 3.139], [12.937, 5.186, 10.397], [13.661, 6.943, 0.297], [5.824, 6.029, 6.726], [4.717, 3.043, 4.799], [11.2, 10.998, 13.853], [2.691, 9.343, 5.801], [12.507, 11.433, 5.04], [0.688, 3.893, 13.205], [9.445, 6.816, 11.211], [10.276, 4.937, 1.42], [1.0, 4.129, 2.832], [13.577, 0.376, 13.178], [5.429, 8.649, 12.655], [10.966, 14.778, 1.459], [3.884, 13.167, 4.632], [10.017, 6.039, 7.14], [0.027, 9.585, 6.985], [10.695, 1.379, 10.017], [3.357, 1.749, 7.104], [8.252, 2.869, 1.229], [6.09, 2.227, 11.673]], "Te": [[10.271, 8.11, 5.002], [5.709, 7.972, 4.608], [7.789, 7.409, 8.291], [13.152, 9.436, 12.477], [5.553, 1.013, 14.47], [13.483, 2.161, 2.303], [8.011, 8.228, 0.843], [2.894, 5.705, 4.422], [1.278, 12.642, 7.551], [8.72, 13.411, 0.382], [9.392, 3.898, 9.577], [2.618, 9.102, 12.732], [1.964, 5.461, 0.35], [0.991, 1.011, 0.027], [5.922, 0.474, 5.732], [10.821, 12.921, 11.534], [3.408, 7.246, 8.208], [1.094, 3.52, 7.861], [3.292, 2.042, 2.481], [5.261, 7.847, 0.716], [5.398, 3.542, 8.872], [11.496, 8.756, 1.12], [3.035, 2.641, 11.726], [11.487, 7.694, 9.4], [11.442, 5.451, 12.802], [8.288, 14.51, 9.002], [5.959, 11.76, 13.472], [4.594, 13.905, 10.065], [6.161, 4.496, 2.248], [2.542, 12.49, 0.52], [7.478, 11.419, 6.689], [13.389, 12.441, 0.423], [0.678, 12.765, 11.742], [6.544, 4.706, 12.981], [9.43, 1.723, 12.691], [0.576, 8.949, 1.393], [8.883, 9.428, 12.384], [11.417, 12.338, 7.663], [0.517, 6.138, 11.478], [1.572, 0.63, 5.027], [5.466, 9.763, 9.831], [1.623, 11.372, 3.909], [11.168, 1.695, 6.941], [4.704, 6.094, 11.441], [5.867, 11.923, 2.923], [13.644, 6.248, 3.129], [14.195, 6.811, 6.772], [0.741, 9.162, 9.658], [8.15, 4.383, 5.46], [13.11, 14.09, 4.224], [13.712, 2.131, 10.932], [10.226, 11.787, 3.401]]}}, "notes_on_the_results": {"why_null": "Values of youngs_modulus_gpa, bulk_modulus_gpa and shear_modulus_gpa that aren't known to be sound are left out."}, "run_times": ["melt and quench on a learned NEP in LAMMPS, and an anneal on PET-MAD-S 1.6, 6 runs (98 to 102 atoms): 602 to 907 s each on 4 vCPUs (Intel Xeon).", "r²SCAN+rVV10 relaxation in our DFT code, 5 runs (98 to 102 atoms): 91 to 196 s each on 8 vCPUs (AMD EPYC).", "r²SCAN optical spectrum and HSE06 levels in our DFT code, 5 runs (98 to 102 atoms): 110 to 218 s each on 16 vCPUs (AMD EPYC, Intel Xeon)."]}